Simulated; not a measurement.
{"formula": "Pb2As3O6Cl", "space_group": "Pnma", "property": "refractive index and optical absorption", "method": {"name": "r²SCAN with spin–orbit coupling, by independent particles, with the shift that would give HSE06's gap without the coupling, and without excitons, local fields or phonons", "program": "dft", "known_error": "In our tests it missed 15 measured gaps of compounds of Tl, Pb or Bi by 0.4 eV on average, mostly too low, and eight refractive indices were 4% too high."}, "notes": ["Each transition is smeared by 0.1 eV, which limits how well an onset is placed.", "Local fields would lower the index and the absorption most for light polarised perpendicular to its layers. In our tests on four layered semiconductors, that index less the one within the layers was 0.2 to 0.6 too high, so a large birefringence may be half the real one, and a small one many times too small or of the wrong sign.", "In our tests on five halides of Tl or Pb, HSE06's gap with the coupling was 0.4 to 1.0 eV narrower than the measured one.", "The remaining notes are on the crystal's structure and ground state.", "The gap in r²SCAN+rVV10 is typically 20 to 30% too narrow, by our tests.", "With spin–orbit coupling a gap in r²SCAN+rVV10 is usually too narrow, so it needn't be nearer the real one than the gap without."], "caution": "The crystal's structure or ground state is in some doubt; see the notes after the results.", "structure": {"cell": {"a": 19.363, "b": 5.364, "c": 8.104}, "sites": [["Pb", "4c", 0.0583, 0.25, 0.1083], ["Pb", "4c", 0.358, 0.25, 0.3295], ["As", "4c", 0.0425, 0.25, 0.6769], ["As", "4c", 0.1794, 0.25, 0.4573], ["As", "4c", 0.3317, 0.25, 0.7527], ["O", "4c", 0.138, 0.25, 0.6526], ["O", "4c", 0.3952, 0.25, 0.6], ["O", "8d", 0.0448, 0.0081, 0.8233], ["O", "8d", 0.127, 0.0018, 0.3724], ["Cl", "4c", 0.2147, 0.25, 0.0431]], "relaxed_in": "r²SCAN+rVV10", "starting_structure": "a measured one from the Crystallography Open Database"}, "values": {"refractive_index_at_long_wavelengths": 2.09, "electronic_permittivity": 4.37, "refractive_index_at_589_nm": 2.16, "refractive_index_at_589_nm_by_polarisation": {"along a": 2.15, "along b": 2.17, "along c": 2.15}, "birefringence_at_long_wavelengths": 0.027, "birefringence_at_589_nm": 0.026, "abbe_number": 23, "onset_of_direct_absorption_at_1_per_μm_eV": 4.3, "onset_above_band_gap_eV": 0.05, "onset_of_direct_absorption_at_10_per_μm_eV": 4.72, "direct_absorption_at_589_nm_per_μm": 0, "efficiency_of_an_ideal_solar_cell_0.5_μm_thick_by_direct_absorption_percent": 0.0}, "ground_state": {"method": "r²SCAN+rVV10", "program": "dft", "energy_above_hull_meV_per_atom": 0, "magnetic_order": "none"}, "notes_on_the_results": {"notes": ["Every transition is moved up by 0.70 eV, which without the coupling would make the least direct gap 4.60 eV, as in HSE06. The coupling narrows r²SCAN's least direct gap by 0.32 eV, to 3.58 eV, which the shift makes 4.28 eV. It narrows r²SCAN's band gap by 0.31 eV, and the same change turns the 4.56 eV in HSE06 into 4.25 eV.", "Some polarisation reaches 1 per μm at 4.28 eV, and at 4.42 eV all of them do, a spread of 0.14 eV. By axis, it is first reached at 4.28 eV along a, 4.42 eV along b and 4.32 eV along c.", "Up to 11 eV, the mean ε₂, smoothed by 0.1 eV, has a peak of 6.4 at 7.7 eV.", "Without the coupling, by the same functional and shift, absorption would reach 1 per μm at 4.63 eV, which is 0.07 eV above its band gap of 4.56 eV; the spread between polarisations would be 0.33 eV; the index at 589 nm would be 2.13; the Abbe number would be 25.6; a film's efficiency would be 0.0%.", "The remaining notes are on the crystal's structure and ground state.", "The ground state's band edges weren't searched for again with spin–orbit coupling, so its gap with that may be too wide."]}, "run_times": {"this_property": ["r²SCAN single point (48 atoms, 12 k-points): 24 s on 4 vCPUs (AMD EPYC).", "r²SCAN single point (48 atoms, 48 k-points): 20 s on 16 vCPUs (AMD EPYC).", "r²SCAN single point with band energies, 3 runs (48 atoms, 12 k-points): from 24 s (bands at 23 k-points) to 56 s (bands at 44 k-points) on 16 vCPUs (AMD EPYC), summing to 1.8 min.", "HSE06 single point with band energies (48 atoms, 8 k-points, bands at 7 k-points): 48 s on 32 vCPUs (AMD EPYC).", "r²SCAN+SOC single point with band energies (48 atoms, 12 k-points, with a search for the band edges over many further k-points): 46 s on 16 vCPUs (AMD EPYC).", "r²SCAN+SOC single point with independent-particle optics (48 atoms, 30 k-points, 240-point k-mesh for the optics, 798 bands): 14 min on 16 vCPUs (AMD EPYC).", "r²SCAN single point with independent-particle optics, 2 runs (48 atoms, 399 bands): 65 s (24 k-points, 12-point k-mesh for the optics, k·p interpolation between the k-points) and 2.5 min (30 k-points, 240-point k-mesh for the optics) on 16 vCPUs (AMD EPYC).", "Together these used 6.0 vCPU-hours."]}}